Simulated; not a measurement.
{"formula": "CrNi15Zn4", "space_group": "P4/mmm", "property": "orbital make-up of the electronic states", "method": {"name": "r²SCAN, with Löwdin's projections of the states", "program": "our DFT code", "known_error": "In our tests on 61 crystals, our DFT code and VASP agreed within 0.05 eV on a centre and 1 point on a share nine times in ten, but another choice of orbitals often changes a share by 10 to 60% of itself, and typically moves a centre by 0.1 eV, or by 0.3 for an early metal's d and 0.7 for a metal's p."}, "notes": ["Our DFT code projects the states on free atoms' orbitals, made orthogonal by Löwdin's method, and our own script averages over energy, so counts and shares are approximate.", "A shell's centre is the mean energy of the middle 80% of its filled states, over all its element's atoms, and its marks are the means around their 10% and 90% points. Its count includes its share of the bonds, so a formally empty shell has one too.", "In our tests against measurement (in arXiv:1505.05245 and arXiv:2007.11150), r²SCAN put the d states of Zn and Cd 1.6 to 3.2 eV too high.", "Energies are from the Fermi level, and states are counted down to −12 eV, or −17 for Cr 3d and Zn 3d. A shell may have gaps between its marks, so its centre is a mean and needn't be a level. Weight in a distant band can pull a mark far out, and the centre too.", "Densities of states are of both spins, and are converged to about 5%, except beside narrow peaks and in dips. Those at the Fermi level are averaged over about 0.1 eV, so beside a steep edge they take in its tail.", "The rest of the states lies in shells that aren't named, such as most elements' outer s, or in no orbital, as between the atoms. Most metals' empty p shells aren't projected on, so their neighbours' counts and shares take in part of that weight.", "The remaining notes are on the crystal's structure and ground state.", "r²SCAN puts the magnetic metals Cr, Fe and Co too low in energy beside many of their compounds, so one that has been made can seem unstable, most of all where that element is among its competing phases.", "r²SCAN can give a metal moments that are too large, or that the real one lacks, and can choose the wrong order."], "structure": {"cell": {"a": 3.527, "c": 17.667}, "sites": [["Cr", "1a", 0, 0, 0], ["Ni", "1c", 0.5, 0.5, 0], ["Ni", "2e", 0, 0.5, 0.5], ["Ni", "2h", 0.5, 0.5, 0.1993], ["Ni", "2h", 0.5, 0.5, 0.3998], ["Ni", "4i", 0, 0.5, 0.0988], ["Ni", "4i", 0, 0.5, 0.2995], ["Zn", "2g", 0, 0, 0.2002], ["Zn", "2g", 0, 0, 0.3999]], "relaxed_in": "r²SCAN", "starting_structure": "a calculated one from the Alexandria database"}, "values": {"filled_shells": {"Cr 3d": {"electrons_per_atom": 5.1, "centre_eV": -2.59, "lower_mark_eV": -4.6, "upper_mark_eV": -0.5}, "Ni 3d": {"electrons_per_atom": 8.9, "centre_eV": -1.96, "lower_mark_eV": -3.8, "upper_mark_eV": -0.6}, "Zn 3d": {"electrons_per_atom": 10.0, "centre_eV": -7.27, "lower_mark_eV": -7.5, "upper_mark_eV": -6.5}}, "states_at_the_fermi_level_per_eV_per_atom": 0.67, "mean_states_per_eV_per_atom_in_ranges_from_the_fermi_level": {"−1.5 to 0 eV": 1.91, "−0.3 to 0 eV": 0.79, "0 to 0.3 eV": 0.69, "0 to 1.5 eV": 0.54}, "shares_at_the_fermi_level_percent": {"Ni 3d": 78, "Cr 3d": 7, "Zn 3d": 1, "the rest": 15}, "states_at_the_fermi_level_per_eV_per_atom_of_its_element": {"Cr 3d": 0.95, "Ni 3d": 0.7, "Zn 3d": 0.018}}, "ground_state": {"method": "r²SCAN", "program": "our DFT code", "energy_above_hull_meV_per_atom": 13, "magnetic_order": "ferrimagnetic"}, "notes_on_the_results": {"notes": ["Within 1.5 eV of the Fermi level the density of states, per eV and atom and averaged over about 0.1 eV, is highest (2.64) at −1.35 eV. Within 1.5 eV of the Fermi level it is lowest (0.35) at +1.05 eV."]}, "run_times": {"this_property": ["Our DFT code, r²SCAN single point with density of states (20 atoms, 300 k-points, 1,444-point k-mesh for the density of states, spin-polarised): 2.5 min on 16 vCPUs (Intel Xeon)."]}}